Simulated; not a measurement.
{"material": "amorphous Ti₀.₉Si₀.₁O₂ on monolayer WSe₂", "family": "amorphous insulators on monolayer channels", "design": {"channel": "WSe2", "host": "Ti", "guest": "Si", "share": 0.1, "nitrogen": 0}, "what": "one periodic stack of amorphous Ti₀.₉Si₀.₁O₂ and monolayer WSe₂, with two interfaces", "formula": "Ti37W12H8O86Se24Si4", "method": "A stack is periodic, with one perfect trigonal prismatic sheet of 12 formula units between the two faces of a film of the insulator. The film was melted and quenched alone by the learned potential PET-MAD, with every mass set to 25 u, and four hydrogens on each face, which extra anions balance (two H₂O in an oxide). Restraints kept it within 21 Å, the anions apart, and each hydrogen on an anion near its face. That potential, with D3's dispersion, laid the sheet on the film and set the stack's height. Then r²SCAN+rVV10 relaxed its atoms for up to about eight steps at Γ, and r²SCAN at one other k-point lined up the sheet and the film's middle by the potentials at their atoms. The insulator's edges are medians over 6 cells of the glass alone, which PET-MAD quenched and r²SCAN relaxed. They are from PBE0 with 1/ε∞ of exact exchange, in one snapshot of PET-MAD's zero-point and 300 K vibrations. The sheet is cut from the 2H crystal, as r²SCAN+rVV10 relaxes that. Its edges are the free sheet's in HSE06, each moved as spin–orbit coupling moves r²SCAN's. The code is our DFT code, but for the crystal, the spin–orbit shifts and the glass's ε∞, which are VASP's.", "check_against_measurements": {"summary": "This method failed its check, against 20 barriers for holes by photoemission on MoS₂ and WS₂ of one or more layers. A change of insulator was 1.31 eV off (root mean square), where 0.5 was allowed and predicting no change gives 1.28. The values were 1.0 eV off, and the worst, one each of TiO₂ and ZnO, 2.5 eV. Three changes of channel on silica were 0.95 eV off, against 0.57. Six conduction edges by internal photoemission were from 0.4 eV too low to 1.4 eV too high. These figures are from before hydrogen was tethered to the anions in the melt. The channel's gap, which the barrier for electrons subtracts, is unchecked, as are the density, the permittivity and the bonds.", "properties": {}}, "caveats": ["The barriers rest on the dipoles of the film's faces, which the potential and the assumed amount of hydrogen set, and the standard errors leave that out. The potential feels no long-range field, and nothing keeps a film unpolarised. So a stack's barriers are for the film's middle, between faces whose own can differ by 2 eV. An insulator that is grown on a sheet may meet it quite differently, and its screening of the sheet's gap isn't included.", "A stack has a gap if r²SCAN gives it over 0.3 eV at its one k-point. The others are averaged in, and the mean is unsound if they are the majority.", "By our own rule, a cell is partly crystallised if its cations' strongest Bragg peak is over half a perfect crystal's. Glassy ones have 0.15 to 0.4 of it, and some lie between.", "The hybrid's gaps of these glasses can miss those of real films by about 2 eV either way. Silica's is 9.9 eV against a measured 8.9 (Afanas'ev and Stesmans, 2000).", "The quick quench leaves defects in some films, such as molecules of water, or silicon with under four anions."], "this_stack": {"electron_barrier_ev": -0.625, "hole_barrier_ev": 3.863, "r2scan_gap_at_one_k_point_ev": 0.693}, "mean_of_all_stacks": {"electron_barrier_ev": -0.277, "hole_barrier_ev": 3.514, "percent_with_a_gap": 93.75}, "partly_crystallised": false, "strongest_bragg_peak_of_the_cations": 0.243, "closest_pair_across_without_hydrogen": {"atoms": "Se–O", "angstrom": 2.99}, "hydrogens_on_no_anion": 0, "oxygens_with_two_or_more_hydrogens": 0, "silicons_with_under_four_anions": 0, "quench_ps": 14.4, "structure_from_learned_potential": {"lattice_angstrom": [[11.424, 0.0, 0.0], [-5.712, 9.894, 0.0], [0.0, 0.0, 24.487]], "sites_fractional": [["W", 0.162, 0.6707, 0.0731], ["Se", 0.8288, 0.3377, 0.0051], ["Se", 0.8287, 0.3373, 0.1412], ["W", 0.3298, 0.0042, 0.0726], ["Se", 0.9946, 0.6707, 0.0054], ["Se", 0.9952, 0.6707, 0.1409], ["W", 0.1623, 0.1723, 0.0727], ["Se", 0.829, 0.8383, 0.0057], ["Se", 0.8287, 0.8394, 0.1403], ["W", 0.3287, 0.5045, 0.0731], ["Se", 0.996, 0.1718, 0.0047], ["Se", 0.996, 0.1717, 0.141], ["W", 0.4951, 0.8376, 0.073], ["Se", 0.1621, 0.5041, 0.0051], ["Se", 0.162, 0.5044, 0.141], ["W", 0.495, 0.337, 0.0737], ["Se", 0.1612, 0.0036, 0.0059], ["Se", 0.1647, 0.007, 0.1398], ["W", 0.6619, 0.6711, 0.0733], ["Se", 0.3296, 0.3378, 0.0053], ["Se", 0.3283, 0.3379, 0.1412], ["W", 0.8292, 0.0059, 0.0729], ["Se", 0.4958, 0.671, 0.0053], ["Se", 0.4956, 0.6714, 0.1412], ["W", 0.6622, 0.171, 0.0731], ["Se", 0.3285, 0.8369, 0.0048], ["Se", 0.3285, 0.8378, 0.141], ["W", 0.8282, 0.5035, 0.0734], ["Se", 0.4957, 0.1715, 0.005], ["Se", 0.4955, 0.1702, 0.1411], ["W", 0.9954, 0.838, 0.0732], ["Se", 0.6608, 0.5026, 0.0062], ["Se", 0.6621, 0.5046, 0.1414], ["W", 0.9954, 0.3377, 0.0731], ["Se", 0.6617, 0.0042, 0.0049], ["Se", 0.6619, 0.0044, 0.1409], ["O", 0.1703, 0.6183, 0.634], ["O", 0.6757, 0.0253, 0.8071], ["Ti", 0.84, 0.9792, 0.6756], ["O", 0.9772, 0.1469, 0.566], ["O", 0.4515, 0.8005, 0.8166], ["Ti", 0.8129, 0.123, 0.5858], ["O", 0.4532, 0.5116, 0.8838], ["Ti", 0.1699, 0.7803, 0.632], ["O", 0.77, 0.8102, 0.4471], ["O", 0.3089, 0.3081, 0.5947], ["Ti", 0.6228, 0.8495, 0.775], ["O", 0.93, 0.2412, 0.3693], ["O", 0.0966, 0.3056, 0.6571], ["O", 0.6305, 0.4548, 0.8179], ["O", 0.0693, 0.8731, 0.3586], ["O", 0.6513, 0.9281, 0.3577], ["O", 0.7517, 0.3588, 0.3495], ["Ti", 0.3439, 0.1844, 0.5568], ["O", 0.8691, 0.6208, 0.5373], ["O", 0.4321, 0.9169, 0.3981], ["O", 0.1591, 0.812, 0.5604], ["O", 0.2408, 0.8275, 0.8474], ["O", 0.6141, 0.3944, 0.5477], ["O", 0.492, 0.1315, 0.5149], ["O", 0.9708, 0.0577, 0.445], ["Si", 0.5557, 0.0389, 0.5369], ["Ti", 0.3663, 0.6951, 0.6795], ["O", 0.1751, 0.0694, 0.5684], ["Ti", 0.3006, 0.1805, 0.4131], ["O", 0.7575, 0.3522, 0.4811], ["Ti", 0.447, 0.0391, 0.6569], ["Ti", 0.7053, 0.4408, 0.7566], ["O", 0.5371, 0.7836, 0.7097], ["O", 0.7362, 0.9238, 0.6074], ["O", 0.0501, 0.5581, 0.8022], ["Ti", 0.1146, 0.1759, 0.61], ["O", 0.4661, 0.6912, 0.6054], ["O", 0.2054, 0.7527, 0.3435], ["Ti", 0.9202, 0.7808, 0.3002], ["O", 0.5405, 0.3619, 0.3117], ["O", 0.0001, 0.87, 0.7358], ["Ti", 0.0521, 0.5898, 0.3383], ["Ti", 0.5569, 0.2263, 0.3419], ["O", 0.9574, 0.7707, 0.461], ["O", 0.0715, 0.3257, 0.7675], ["Si", 0.9016, 0.7425, 0.6976], ["Ti", 0.045, 0.224, 0.4174], ["O", 0.7626, 0.6644, 0.9019], ["Ti", 0.5876, 0.388, 0.6311], ["O", 0.9994, 0.724, 0.655], ["O", 0.8231, 0.6085, 0.7351], ["O", 0.7699, 0.3179, 0.778], ["O", 0.021, 0.5421, 0.5184], ["Ti", 0.6218, 0.5891, 0.8537], ["O", 0.3622, 0.8498, 0.649], ["Ti", 0.5607, 0.4693, 0.3738], ["Ti", 0.9777, 0.9148, 0.4162], ["O", 0.0463, 0.8804, 0.2499], ["O", 0.7915, 0.7713, 0.6652], ["O", 0.4311, 0.5189, 0.5214], ["O", 0.1945, 0.3691, 0.4583], ["O", 0.4547, 0.196, 0.6206], ["O", 0.2087, 0.7932, 0.4514], ["Ti", 0.05, 0.4271, 0.6316], ["Ti", 0.2359, 0.9046, 0.3837], ["O", 0.182, 0.4432, 0.5686], ["Ti", 0.3736, 0.5258, 0.4557], ["Ti", 0.3767, 0.5025, 0.5942], ["O", 0.775, 0.7218, 0.2546], ["O", 0.917, 0.62, 0.3137], ["O", 0.7948, 0.9461, 0.7447], ["O", 0.954, 0.2943, 0.4688], ["O", 0.2728, 0.6786, 0.741], ["Ti", 0.6774, 0.7953, 0.3843], ["O", 0.6568, 0.5231, 0.4458], ["O", 0.2558, 0.5603, 0.8585], ["Si", 0.5776, 0.014, 0.3665], ["O", 0.8577, 0.8686, 0.3533], ["O", 0.9837, 0.4954, 0.4014], ["O", 0.3705, 0.2551, 0.4869], ["Ti", 0.5808, 0.3108, 0.4819], ["Ti", 0.0643, 0.7176, 0.5025], ["O", 0.5498, 0.5281, 0.6244], ["Ti", 0.158, 0.0243, 0.7153], ["O", 0.9698, 0.4407, 0.6942], ["O", 0.1833, 0.0102, 0.4381], ["Ti", 0.6493, 0.7347, 0.611], ["O", 0.5337, 0.0797, 0.7199], ["O", 0.0234, 0.0385, 0.6609], ["O", 0.4925, 0.1076, 0.8354], ["O", 0.2581, 0.0875, 0.8937], ["O", 0.2066, 0.3071, 0.8755], ["Ti", 0.2384, 0.6813, 0.8143], ["O", 0.5696, 0.052, 0.6033], ["O", 0.2354, 0.2151, 0.7102], ["Ti", 0.9684, 0.4048, 0.7647], ["Ti", 0.8485, 0.3134, 0.4106], ["O", 0.6573, 0.1519, 0.403], ["O", 0.4879, 0.7113, 0.4285], ["O", 0.7636, 0.441, 0.6249], ["Si", 0.3127, 0.4573, 0.8495], ["O", 0.6941, 0.7093, 0.5455], ["O", 0.4598, 0.886, 0.5141], ["O", 0.3385, 0.4419, 0.7852], ["O", 0.5168, 0.2875, 0.4085], ["O", 0.1759, 0.205, 0.3788], ["O", 0.828, 0.1304, 0.6611], ["O", 0.0756, 0.4787, 0.2925], ["O", 0.3217, 0.5085, 0.6738], ["O", 0.5775, 0.3644, 0.7068], ["O", 0.7118, 0.0932, 0.5221], ["O", 0.6478, 0.7219, 0.809], ["O", 0.4014, 0.4362, 0.3964], ["Ti", 0.3067, 0.0106, 0.8407], ["O", 0.2455, 0.9705, 0.6677], ["Ti", 0.6196, 0.1334, 0.7863], ["O", 0.2617, 0.6041, 0.4749], ["Ti", 0.8192, 0.4436, 0.5527], ["O", 0.5522, 0.0759, 0.3104], ["Ti", 0.7677, 0.6694, 0.4886], ["Ti", 0.3796, 0.7871, 0.4549], ["O", 0.9015, 0.3373, 0.5831], ["O", 0.2454, 0.0405, 0.779], ["O", 0.3506, 0.087, 0.3602], ["O", 0.6229, 0.6397, 0.347], ["Ti", 0.2252, 0.362, 0.7255], ["Ti", 0.1055, 0.4397, 0.5031], ["H", 0.6854, 0.6697, 0.2699], ["H", 0.7936, 0.4462, 0.3307], ["H", 0.0135, 0.8715, 0.213], ["H", 0.032, 0.3831, 0.3005], ["H", 0.1231, 0.264, 0.8551], ["H", 0.8512, 0.7301, 0.8892], ["H", 0.2455, 0.1653, 0.8889], ["H", 0.4763, 0.8552, 0.8491]]}, "structure_after_r2scan": {"lattice_angstrom": [[11.424, 0.0, 0.0], [-5.712, 9.894, 0.0], [0.0, 0.0, 24.487]], "sites_fractional": [["W", 0.1188, 0.7187, 0.0749], ["Se", 0.7843, 0.3855, 0.0068], ["Se", 0.7845, 0.3849, 0.1435], ["W", 0.2852, 0.0517, 0.0748], ["Se", 0.9518, 0.7183, 0.0073], ["Se", 0.9519, 0.7178, 0.1429], ["W", 0.1175, 0.22, 0.0752], ["Se", 0.7838, 0.8845, 0.0066], ["Se", 0.7844, 0.8862, 0.1433], ["W", 0.2847, 0.552, 0.0753], ["Se", 0.9513, 0.219, 0.0066], ["Se", 0.9504, 0.2188, 0.1433], ["W", 0.4512, 0.885, 0.075], ["Se", 0.1184, 0.5518, 0.0067], ["Se", 0.1179, 0.552, 0.1434], ["W", 0.4495, 0.3837, 0.076], ["Se", 0.1168, 0.0522, 0.0074], ["Se", 0.118, 0.0525, 0.1422], ["W", 0.6178, 0.7189, 0.0754], ["Se", 0.2848, 0.3855, 0.0072], ["Se", 0.2835, 0.3855, 0.144], ["W", 0.7847, 0.0519, 0.0748], ["Se", 0.4514, 0.7182, 0.0068], ["Se", 0.4511, 0.7188, 0.1436], ["W", 0.6177, 0.2187, 0.0751], ["Se", 0.2851, 0.8852, 0.0066], ["Se", 0.285, 0.8851, 0.1433], ["W", 0.7845, 0.5515, 0.0753], ["Se", 0.4512, 0.2191, 0.007], ["Se", 0.4508, 0.2171, 0.1438], ["W", 0.9498, 0.8843, 0.0751], ["Se", 0.6155, 0.5496, 0.0084], ["Se", 0.6176, 0.5514, 0.1436], ["W", 0.9511, 0.3855, 0.075], ["Se", 0.6177, 0.052, 0.0067], ["Se", 0.6181, 0.0518, 0.1431], ["O", 0.1794, 0.6035, 0.6339], ["O", 0.6807, 0.0061, 0.8066], ["Ti", 0.8504, 0.9659, 0.6759], ["O", 0.9933, 0.1336, 0.5645], ["O", 0.4607, 0.7769, 0.8162], ["Ti", 0.8275, 0.1063, 0.5843], ["O", 0.4634, 0.4962, 0.8822], ["Ti", 0.1803, 0.7654, 0.6321], ["O", 0.7821, 0.797, 0.4457], ["O", 0.3208, 0.2949, 0.5936], ["Ti", 0.6315, 0.8306, 0.775], ["O", 0.9422, 0.2349, 0.3672], ["O", 0.1073, 0.289, 0.6553], ["O", 0.6443, 0.4417, 0.819], ["O", 0.0736, 0.8475, 0.3647], ["O", 0.6634, 0.9178, 0.3564], ["O", 0.759, 0.3499, 0.3478], ["Ti", 0.3587, 0.1736, 0.5561], ["O", 0.8787, 0.6036, 0.5364], ["O", 0.446, 0.9066, 0.3985], ["O", 0.1748, 0.7996, 0.5604], ["O", 0.2468, 0.8051, 0.8433], ["O", 0.6227, 0.3777, 0.5476], ["O", 0.5047, 0.1182, 0.5141], ["O", 0.9803, 0.0509, 0.4451], ["Si", 0.5663, 0.0244, 0.5366], ["Ti", 0.3768, 0.6794, 0.6794], ["O", 0.1912, 0.0548, 0.5692], ["Ti", 0.3109, 0.1696, 0.4124], ["O", 0.7697, 0.3399, 0.4801], ["Ti", 0.4563, 0.0247, 0.6569], ["Ti", 0.7166, 0.4263, 0.7577], ["O", 0.5486, 0.767, 0.7091], ["O", 0.7486, 0.9104, 0.6064], ["O", 0.0567, 0.5357, 0.8001], ["Ti", 0.1275, 0.1584, 0.6102], ["O", 0.4784, 0.6777, 0.6051], ["O", 0.2203, 0.7449, 0.3421], ["Ti", 0.9444, 0.7867, 0.2979], ["O", 0.5475, 0.3496, 0.311], ["O", 0.0088, 0.8552, 0.7358], ["Ti", 0.0607, 0.5853, 0.3345], ["Ti", 0.5626, 0.2121, 0.3406], ["O", 0.9712, 0.7664, 0.4661], ["O", 0.081, 0.3055, 0.7645], ["Si", 0.9115, 0.7276, 0.6976], ["Ti", 0.0558, 0.2154, 0.4157], ["O", 0.7695, 0.6558, 0.9042], ["Ti", 0.5998, 0.3745, 0.6317], ["O", 0.0091, 0.7117, 0.6537], ["O", 0.8364, 0.5923, 0.7344], ["O", 0.778, 0.3003, 0.7773], ["O", 0.0346, 0.5303, 0.5178], ["Ti", 0.634, 0.5765, 0.8549], ["O", 0.3714, 0.8337, 0.6504], ["Ti", 0.5753, 0.4588, 0.3725], ["Ti", 0.9911, 0.9069, 0.4186], ["O", 0.0885, 0.9037, 0.2593], ["O", 0.8, 0.7559, 0.6661], ["O", 0.4435, 0.5072, 0.52], ["O", 0.2066, 0.3552, 0.4581], ["O", 0.4673, 0.1833, 0.6208], ["O", 0.2198, 0.7812, 0.4508], ["Ti", 0.061, 0.4112, 0.6309], ["Ti", 0.2469, 0.8895, 0.3837], ["O", 0.1966, 0.433, 0.568], ["Ti", 0.3857, 0.5149, 0.4541], ["Ti", 0.3875, 0.489, 0.5927], ["O", 0.8046, 0.7456, 0.2528], ["O", 0.9311, 0.6182, 0.3066], ["O", 0.8055, 0.9352, 0.7445], ["O", 0.9662, 0.2883, 0.4661], ["O", 0.282, 0.6571, 0.7404], ["Ti", 0.7001, 0.7896, 0.3807], ["O", 0.6705, 0.5095, 0.4457], ["O", 0.26, 0.5348, 0.8574], ["Si", 0.5899, 0.0034, 0.3655], ["O", 0.879, 0.8713, 0.3534], ["O", 0.9892, 0.4911, 0.398], ["O", 0.3829, 0.2432, 0.4862], ["Ti", 0.5932, 0.2991, 0.4809], ["Ti", 0.0779, 0.7058, 0.5028], ["O", 0.5612, 0.5142, 0.6236], ["Ti", 0.1685, 0.0096, 0.7162], ["O", 0.9784, 0.4218, 0.6931], ["O", 0.1941, 0.0024, 0.439], ["Ti", 0.6601, 0.7202, 0.6114], ["O", 0.5429, 0.064, 0.7198], ["O", 0.0326, 0.0211, 0.6606], ["O", 0.4967, 0.0889, 0.8346], ["O", 0.2575, 0.0505, 0.8973], ["O", 0.2203, 0.2835, 0.873], ["Ti", 0.2453, 0.6571, 0.8139], ["O", 0.5758, 0.0334, 0.603], ["O", 0.2476, 0.1999, 0.7058], ["Ti", 0.9754, 0.3826, 0.7635], ["Ti", 0.8604, 0.3079, 0.4075], ["O", 0.6694, 0.1426, 0.4012], ["O", 0.4988, 0.6994, 0.4282], ["O", 0.7753, 0.4254, 0.6241], ["Si", 0.3221, 0.4358, 0.8485], ["O", 0.7066, 0.6968, 0.5456], ["O", 0.4717, 0.871, 0.5139], ["O", 0.3488, 0.4248, 0.7836], ["O", 0.5279, 0.276, 0.4076], ["O", 0.185, 0.1925, 0.3778], ["O", 0.8385, 0.1171, 0.6596], ["O", 0.0849, 0.4711, 0.2917], ["O", 0.3318, 0.493, 0.6724], ["O", 0.5891, 0.3514, 0.707], ["O", 0.7233, 0.0802, 0.522], ["O", 0.6622, 0.7049, 0.8065], ["O", 0.4155, 0.4262, 0.3955], ["Ti", 0.3112, 0.9879, 0.8412], ["O", 0.2567, 0.9559, 0.6687], ["Ti", 0.6267, 0.1163, 0.7871], ["O", 0.27, 0.5898, 0.4718], ["Ti", 0.8301, 0.4282, 0.5518], ["O", 0.5607, 0.0632, 0.3097], ["Ti", 0.7798, 0.6575, 0.4885], ["Ti", 0.3934, 0.7744, 0.4538], ["O", 0.9151, 0.3228, 0.5812], ["O", 0.2518, 0.0296, 0.7808], ["O", 0.3601, 0.0746, 0.3604], ["O", 0.6435, 0.6307, 0.3465], ["Ti", 0.2371, 0.3465, 0.724], ["Ti", 0.1179, 0.4268, 0.5021], ["H", 0.7129, 0.6715, 0.2526], ["H", 0.7999, 0.4342, 0.3271], ["H", 0.0867, 0.9449, 0.2248], ["H", 0.0392, 0.3743, 0.2973], ["H", 0.1348, 0.2378, 0.854], ["H", 0.8618, 0.7224, 0.8959], ["H", 0.2545, 0.1339, 0.8936], ["H", 0.4822, 0.8306, 0.8491]]}, "definitions": "The barrier for holes is the channel's valence edge less the insulator's, and that for electrons is the insulator's conduction edge less the channel's. By our own rule, the glass's valence edge passes over one filled level for every 20 anions, which in oxides usually puts it 0.2 to 0.7 eV under the highest, and with nitrogen can put it further. Its conduction edge passes over up to as many empty levels that are spread over fewer than ten atoms.", "run_times": ["r²SCAN and HSE06 on the channel in our DFT code, 2 runs (3 to 12 atoms): 24 to 45 s each on 16 vCPUs (AMD EPYC, Intel Xeon).", "melt, quench and vibrations of the glass with PET-MAD, 6 runs (108 atoms): 3,238 to 3,544 s each on 4 vCPUs (AMD EPYC).", "r²SCAN relaxation of the glass in our DFT code, 6 runs (108 atoms): 211 to 749 s each on 16 vCPUs (AMD EPYC, Intel Xeon).", "levels of the glass in our DFT code, once with HSE06 and twice with dielectric-dependent PBE0, 6 runs (108 atoms): 334 to 877 s each on 16 vCPUs (AMD EPYC, Intel Xeon).", "melt and quench of the film with PET-MAD, 16 runs (135 atoms): 866 to 2,298 s each on 4 vCPUs (AMD EPYC, Intel Xeon).", "relaxation of the sheet on the film with PET-MAD and D3, 16 runs (171 atoms): 312 to 675 s each on 4 vCPUs (AMD EPYC, Intel Xeon).", "r²SCAN+rVV10 relaxation of the stack in our DFT code, 16 runs (171 atoms): 94 to 310 s each on 16 vCPUs (AMD EPYC, Intel Xeon)."]}